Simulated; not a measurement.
{"formula": "CrRh", "space_group": "Pmma", "property": "plasma frequency and Fermi velocity", "method": {"name": "r²SCAN", "program": "The DFT code and BoltzTraP2 26.3.1", "known_error": "In our tests on 28 metals, its plasma frequencies missed the measured ones by 13% in the median and were mostly too high, most of all in the magnets Fe and FeSn, at 1.7 and 2.6 times the measured."}, "notes": ["BoltzTraP2 interpolated the bands from 1386 irreducible k-points. The sums over the Fermi surface are at 300 K, without spin–orbit coupling, averaged over magnetic domains. The plasma frequency is Drude's, unscreened. All electrons are taken to have one mean free path λ, which isn't calculated. Correlations that make electrons heavier are left out.", "These are the figures of the magnetic order that is given, and can change much with that order.", "The remaining notes are on the crystal's structure and ground state.", "r²SCAN can give a metal moments that are too large, or that the real one lacks, and can choose the wrong order.", "r²SCAN's large moments on Cr made several metals' volumes over 5% too large in our tests."], "caution": "The crystal's structure or ground state is in some doubt; see the notes after the results.", "values": {"plasma_frequency_eV": 4.07, "rms_fermi_velocity_1e5_m_per_s": 3.14, "resistivity_times_mean_free_path_1e-16_ohm_m2": 10.5, "lowest_plasma_frequency_eV": 3.24, "highest_plasma_frequency_eV": 4.58, "resistivity_times_mean_free_path_along_best_axis_1e-16_ohm_m2": 8.8, "resistivity_times_mean_free_path_along_worst_axis_1e-16_ohm_m2": 14.6}, "structure": {"cell": {"a": 4.297, "b": 2.736, "c": 4.591}, "sites": [["Cr", "2e", 0.25, 0, 0.1794], ["Rh", "2f", 0.25, 0.5, 0.6856]], "relaxed_in": "r²SCAN", "starting_structure": "a calculated one from the Alexandria database"}, "ground_state": {"method": "r²SCAN", "program": "dft", "energy_above_hull_meV_per_atom": 0, "magnetic_order": "antiferromagnetic"}, "notes_on_the_results": {"notes": ["The plasma frequency is 4.58 eV along b, 4.28 along c and 3.24 along a, with a root mean square of 4.07.", "The resistivity times λ is 8.80 × 10⁻¹⁶ Ω m² along b, 9.76 along c and 14.6 along a, with a harmonic mean of 10.5.", "The remaining notes are on the crystal's structure and ground state.", "In its magnetic order, a distortion strains the crystal by up to 0.7% and shifts atoms by up to 0.04 Å, which is averaged out in the structure that is given."]}, "run_times": {"this_property": ["r²SCAN single point with band energies, 7 runs (8 atoms, 2,048 k-points, spin-polarised): from 37 s (bands at 462 k-points) to 46 s (bands at 320 k-points) on 16 vCPUs (AMD EPYC), summing to 4.8 min.", "BoltzTraP2, band interpolation and Boltzmann transport, 3 runs (8 atoms): from 5 s (14 bands, 205 irreducible k-points) to 12 s (16 bands, 1,386 irreducible k-points) on 4 vCPUs (AMD EPYC), summing to 27 s.", "Together these used 79 vCPU-minutes."]}}